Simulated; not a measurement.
{"formula": "BiAlSe2", "space_group": "C2/c", "property": "relaxed structure and formation energy", "method": {"name": "r²SCAN+rVV10", "program": "our DFT code"}, "notes": ["A learned potential took the relaxation's first steps, and DFT finished it. No distortion of lower symmetry was looked for, except any that an order of spins or orbitals brings, so the crystal may be unstable against one.", "The values with spin–orbit coupling rest on a further run, with no atom moved. All the others leave it out. In our tests on six compounds, our DFT code and VASP differed by 0.01 eV per atom on average in the coupling's effect on the formation energy.", "The hull is built from a list of measured and predicted phases of these elements, in the same method. Most of those were relaxed by a learned potential and then loosely by DFT, which in a few left the potential's cell as it was.", "Without spin–orbit coupling, which lowers free atoms of Tl, Pb, Bi and Po, the cohesive energy is too high.", "The states at the Fermi level are averaged over about 0.1 eV.", "The formation energy is relative to rhombohedral Bi, fcc Al and trigonal Se."], "structure": {"cell": {"a": 17.278, "b": 3.649, "c": 6.361, "beta": 97.2}, "sites": [["Bi", "4e", 0, 0.1867, 0.25], ["Al", "4c", 0.25, 0.25, 0], ["Se", "8f", 0.1686, 0.2435, 0.3051]], "relaxed_in": "r²SCAN+rVV10", "before_relaxation": {"source": "a calculated one from the Alexandria database", "space_group": "C2/c", "cell": {"a": 17.429, "b": 3.71, "c": 6.416, "beta": 96.91}, "sites": [["Bi", "4e", 0, 0.1877, 0.25], ["Al", "4c", 0.25, 0.25, 0], ["Se", "8f", 0.1688, 0.243, 0.3066]]}}, "values": {"formation_energy_eV_per_atom": -0.682, "energy_above_hull_meV_per_atom": 65, "cohesive_energy_eV_per_atom": 3.61, "band_gap_eV": 0.0, "states_at_fermi_level_per_eV_per_atom": 0.11, "unenhanced_sommerfeld_coefficient_mJ_per_K2_per_mol_of_atoms": 0.27, "density_g_per_cm3": 6.58, "volume_Å3_per_atom": 24.86, "magnetic_order": "none", "formation_energy_with_spin_orbit_eV_per_atom": -0.669, "band_gap_with_spin_orbit_eV": 0.0, "states_at_fermi_level_with_spin_orbit_per_eV_per_atom": 0.13, "dimensions_of_bonding": 3, "is_polar": false, "nearest_neighbours_Å": {"Al–Se": 2.51, "Bi–Se": 2.9}, "neighbours": {"Bi": "2 Se at 2.90 Å (172° apart) and 2 Bi at 3.46 Å", "Al": "6 Se (2 at 2.51, 2 at 2.54 and 2 at 2.55 Å) [AlSe₆ octahedron, angles 87 to 93°]", "Se": "3 Al (1 at 2.51, 1 at 2.54 and 1 at 2.55 Å) and 1 Bi at 2.90 Å"}, "shortest_distances_of_other_pairs_Å": {"Al–Al": 3.65}, "lowest_mixture_of_other_formulas": [{"formula": "BiAl2Se4", "space_group": "P4/nnc", "share_of_atoms": 0.875, "formation_energy_eV_per_atom": -0.854, "structure_is_from": "the Materials Project"}, {"formula": "Bi", "share_of_atoms": 0.125}], "energy_above_that_mixture_meV_per_atom": 65}, "notes_on_the_results": {"notes": ["Through its 6 Se, Al shares edges with 6 Al. That count leaves out Bi.", "Another structure of this formula, one built by analogy with a form of TlBiSe₂, in space group R-3m, lies 7 meV per atom above the crystal.", "No moments survive from a start with parallel spins."], "on_the_method": {"known_error": "On compounds with a large volume per atom in our tests, it missed measured formation enthalpies by 0.06 eV per atom and volumes by 1.7% on average. Its competing phases and elements may have used any of our builds. Put on one zero, their energies agreed within 0.13 meV per atom in nine of ten, but about one magnetic run in fifty ended in another state."}}, "run_times": {"relaxation_and_ground_state": ["The learned potential PET-MAD, first guess at the structure, which DFT may not use (8 atoms): 11 s on 4 vCPUs (AMD EPYC).", "Our DFT code, r²SCAN+rVV10 single point, 2 runs (8 atoms): 14 s (160 k-points, light settings) and 17 s (48 k-points, spin-polarised) on 4 vCPUs (AMD EPYC).", "Our DFT code, r²SCAN+rVV10 single point, 2 runs (8 atoms): 8 s (160 k-points, spin-polarised, light settings) and 12 s (480 k-points) on 16 vCPUs (AMD EPYC).", "Our DFT code, r²SCAN+rVV10 relaxation (8 atoms, 200 k-points, 7 steps): 12 s on 16 vCPUs (AMD EPYC).", "Our DFT code, r²SCAN+rVV10 single point with band energies (8 atoms, 240 k-points, bands at 325 k-points): 12 s on 16 vCPUs (Intel Xeon).", "Our DFT code, r²SCAN+rVV10 single point with density of states (8 atoms, 135 k-points, 1,080-point k-mesh for the density of states): 10 s on 16 vCPUs (AMD EPYC).", "Our DFT code, r²SCAN+rVV10+SOC single point with density of states (8 atoms, 135 k-points, 1,080-point k-mesh for the density of states): 32 s on 16 vCPUs (AMD EPYC).", "Together these used 26 vCPU-minutes."]}}